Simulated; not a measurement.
{"title": "Ti dissolved in CuAl₂", "series": ["Guests in CuAl₂, on the Al site", "Guests in CuAl₂, on the Cu site", "Ti in intermetallic compounds, on a host atom's site"], "method": "Plane-wave PAW DFT in our DFT code, in a neutral periodic cell of the ideal crystal, of fixed size, at 0 K, with no zero-point energy or spin–orbit coupling. The learned potential PET-MAD-S 1.6 proposed starting structures, and gives none of the values. r²SCAN relaxed them with quicker settings: a 2×2×2 k-mesh, a smearing of 0.2 eV, coarser grids, larger cores for a host's late metals, and plane waves that fade out around 390 eV. r²SCAN's energies are single points at those structures, on a 6×6×5 mesh (interpolated from a coarser one) with that cutoff at 450 eV and a search for lower electronic and magnetic states, and are extrapolated from a smearing of 0.1 eV to none. PBEsol, RPBE and optB86b-vdW gave single points on the coarse mesh, with spin only where r²SCAN has moments and with those structures stretched to each one's own lattice, and take r²SCAN's correction for the mesh.", "definitions": "A solution energy is that of putting one guest atom in the crystal, and is positive where that costs energy. The guest comes from hexagonal close-packed Ti. A removed host atom goes to a reservoir at either of two limits. Each is where the host meets that pure element (face-centred cubic Cu; face-centred cubic Al) or, if that comes first, where the other element's vacancies cost nothing. Each method has its own limits, which are named as in r²SCAN. These are outer bounds, which ignore antisites, the host's other compounds and any that the guest would form. A relaxation volume is by how much the defect would swell the crystal at a fixed shape (which the bulk modulus also assumes), from the cell's pressure. The strain energy is roughly what that swelling would take off the solution energy, and hasn't been taken off. A route's highest saddle includes the making of any vacancy, and so is its activation energy in equilibrium, along its easiest direction. Routes and sites that aren't listed aren't compared, and may be lower.", "known_errors": "These solution energies haven't been checked against measurements. In compounds, activation energies were on average 51% off the measured ones, and 9 of 10 were too high. That misses our mark for the values. In tests, a final mesh 1.6 times as dense moved 9 solution energies by 0.03 eV on average (0.9% of their size, and 0.06 eV at most). Cells of twice the size moved 15 solution energies by 0.05 eV on average (1.4% of their size, and 0.19 eV at most). VASP in our DFT code's place moved 9 solution energies by 0.01 eV on average (0.3% of their size, and 0.03 eV at most).", "host": {"name": "CuAl₂", "structure": "the θ phase", "space_group": "I4/mcm (140)", "r²SCAN lattice constants, Å": [6.001, 6.001, 4.801], "r²SCAN bulk modulus, GPa": 114, "supercell": "96 sites, at least 12 Å from their images", "formation energy, eV per atom": {"r²SCAN": -0.16, "PBEsol": -0.17, "RPBE": -0.15, "optB86b-vdW": -0.16}, "r²SCAN mean Bader charges, e": {"Cu": -2.1, "Al": 1.06}, "r²SCAN chemical potentials, in eV from the pure elements'": {"Cu-rich": {"Cu": 0.0, "Al": -0.24}, "Al-rich": {"Cu": -0.48, "Al": 0.0}}}, "sites": {"on the Cu site": {"solution energy, eV": {"against pure Cu": {"r²SCAN": 1.36, "PBEsol": 1.22, "RPBE": 1.1, "optB86b-vdW": 1.1}, "Cu-rich": {"r²SCAN": 1.36, "PBEsol": 1.22, "RPBE": 1.1, "optB86b-vdW": 1.1}, "Al-rich": {"r²SCAN": 0.88, "PBEsol": 0.7, "RPBE": 0.64, "optB86b-vdW": 0.62}}, "agreement": "r²SCAN, PBEsol, RPBE and optB86b-vdW put its value against pure Cu from 1.10 to 1.36 eV, a spread of 19% of r²SCAN's value.", "in r²SCAN": {"guest's nearest atoms' distances, Å": {"Cu": [2.43, 2.43], "Al": [2.65, 2.65, 2.65, 2.65, 2.65, 2.65, 2.66, 2.66]}, "guest's Bader charge, e": 0.6, "guest's Bader volume, Å³": 12.6, "guest's moment, μB": 0.0, "relaxation volume, Å³": 11.7, "those distances in the perfect crystal, Å": {"Cu": [2.4, 2.4], "Al": [2.56, 2.56, 2.56, 2.56, 2.56, 2.56, 2.56, 2.56]}, "guest's distance from the site, Å": 0.01, "largest move of a host atom, Å": 0.11, "strain energy of the fixed cell, eV": 0.04, "atoms around the guest (x y z from it, Å)": "Cu -0.01 0.00 -2.43; Cu -0.01 0.00 2.43; Al 2.11 1.03 1.22; Al -1.04 -2.11 -1.22; Al 1.01 2.13 -1.22; Al 2.12 -1.00 -1.23; Al 0.99 -2.13 1.23; Al -2.13 -1.02 1.21; Al -1.01 2.13 1.23; Al -2.14 0.99 -1.22"}}, "on the Al site": {"solution energy, eV": {"against pure Al": {"r²SCAN": -0.34, "PBEsol": -0.19, "RPBE": -0.19, "optB86b-vdW": -0.2}, "Cu-rich": {"r²SCAN": -0.58, "PBEsol": -0.45, "RPBE": -0.42, "optB86b-vdW": -0.44}, "Al-rich": {"r²SCAN": -0.34, "PBEsol": -0.19, "RPBE": -0.19, "optB86b-vdW": -0.2}}, "agreement": "r²SCAN, PBEsol, RPBE and optB86b-vdW put its value against pure Al from -0.34 to -0.19 eV, a spread of 44% of r²SCAN's value.", "in r²SCAN": {"guest's nearest atoms' distances, Å": {"Cu": [2.66, 2.66, 2.66, 2.66], "Al": [2.69, 2.89, 2.89, 2.97, 2.97, 2.97, 2.97, 3.12, 3.12, 3.28, 3.28]}, "guest's Bader charge, e": 1.11, "guest's Bader volume, Å³": 12.0, "guest's moment, μB": 0.28, "relaxation volume, Å³": 0.7, "those distances in the perfect crystal, Å": {"Cu": [2.56, 2.56, 2.56, 2.56], "Al": [2.7, 2.85, 2.85, 3.07, 3.07, 3.07, 3.07, 3.19, 3.19, 3.19, 3.19]}, "guest's distance from the site, Å": 0.16, "largest move of a host atom, Å": 0.14, "strain energy of the fixed cell, eV": 0.0, "atoms around the guest (x y z from it, Å)": "Cu -0.87 -2.20 -1.21; Cu 2.20 0.87 -1.21; Cu -0.87 -2.20 1.21; Cu 2.20 0.87 1.21; Al -1.90 1.90 0.00; Al 1.17 -1.17 -2.37; Al 1.17 -1.17 2.37; Al -1.76 -0.12 -2.38; Al 0.12 1.76 -2.38; Al -1.76 -0.12 2.38; Al 0.12 1.76 2.38; Al -2.88 -1.20 0.00; Al 1.20 2.88 0.00; Al 1.17 -3.06 0.00; Al 3.06 -1.17 0.00"}}}, "compared": {"Cu-rich": {"lowest of these sites": {"r²SCAN": "Al site", "PBEsol": "Al site", "RPBE": "Al site", "optB86b-vdW": "Al site"}, "each route's highest saddle over the guest on its lowest site, eV": {"by Al vacancies": {"r²SCAN": 1.74, "PBEsol": 1.86, "RPBE": 1.67, "optB86b-vdW": 1.74}}}, "Al-rich": {"lowest of these sites": {"r²SCAN": "Al site", "PBEsol": "Al site", "RPBE": "Al site", "optB86b-vdW": "Al site"}, "each route's highest saddle over the guest on its lowest site, eV": {"by Al vacancies": {"r²SCAN": 1.98, "PBEsol": 2.12, "RPBE": 1.9, "optB86b-vdW": 1.98}}}}, "run_times": ["r²SCAN relaxation of the perfect supercell, in our DFT code (96 atoms): 31 s on 16 vCPUs (AMD EPYC).", "r²SCAN single points at the full cutoff, on the fine mesh with a search for lower electronic states, and on the coarse mesh, in our DFT code, 3 runs (96 atoms): 420 to 1,427 s each on 16 vCPUs (AMD EPYC, Intel Xeon).", "single points in PBEsol, RPBE, optB86b-vdW, in our DFT code, 3 runs (96 atoms): 53 to 746 s each on 8 vCPUs (AMD EPYC).", "relaxations of a reference crystal or molecule in each functional, in our DFT code, 8 runs (1 to 6 atoms): 5 to 119 s each on 8 vCPUs (AMD EPYC).", "a search for single sites' forms with the learned potential PET-MAD-S 1.6, which only proposes structures, 2 runs (96 atoms): 85 to 130 s each on 4 vCPUs (AMD EPYC).", "r²SCAN relaxations of one site, in our DFT code, 2 runs (96 atoms): 89 to 214 s each on 8 vCPUs (AMD EPYC)."]}